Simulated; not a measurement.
{"fragment": "CH3N(CH2)CH2", "formula": "C3H7N", "face": "η₂-CuAl(001)", "about": "Part of a network of reactions for the thermal atomic layer deposition of CuAl on itself. The slab was cut from the crystal at rev-vdW-DF2's lattice (a = 12.064, b = 4.085, c = 6.914 Å), and is 11.3 Å thick, with its lowest 70% of atoms held and Al and Cu outermost. That cell is monoclinic, with β = 124.9°. In rev-vdW-DF2 it had the lowest surface energy of 43 endings of 6 low-index faces that aren't polar, each in its smallest cell, at chemical potentials midway between those of the film's equilibria with its two neighbouring solids. In rev-vdW-DF2's tests of this slab with Cl, CO and an adatom, a finer k-mesh than the energies' moved an energy of adsorption by up to 0.02 eV (1.6%), a wider cell (where the site was the same) by 0.01 eV (1.1%), and more held layers by 0.05 eV (3.6%), where the percentages are of those energies' mean size. The film is taken to be this form of the crystal, though it may grow in another, or be amorphous.", "method": "Plane-wave PAW DFT. rev-vdW-DF2 made the structures and vibrations, from starts that learned potentials proposed, and r²SCAN+rVV10, optB88-vdW and RPBE are single points on those structures. optB88-vdW is close kin to rev-vdW-DF2, so their agreement shows little, and RPBE has no dispersion, so it binds large fragments too weakly. A star marks what is adsorbed. Each fragment is alone in its cell on a clean face, where a film that grows is crowded and rough. Energies are electronic, with no zero-point energy unless they say so. The slab is Al60Cu55, with its lowest 80 atoms held, in a cell of 1.23 nm² by 27.5 Å, with a dipole correction. Its k-mesh is 2×2 shifted for structures and 3×3 shifted for energies, which are extrapolated from a Gaussian smearing of 0.2 eV. Each energy had a search for lower electronic states. rev-vdW-DF2's also tested for a magnet, and the other methods have spin only where it found one. Free molecules and solids were relaxed in rev-vdW-DF2 too, in cells and meshes of their own, and each method has one cutoff for them and the slab. Atoms count as bonded within 1.22 times the sum of their covalent radii plus 0.1 Å, and hollows of different stacking aren't told apart. Wavenumbers are with the slab held still, so by the reduced mass the stretch of a bond to one of its atoms is too low, by up to about half where that atom is much the lighter.", "search": "The learned potential PET-MAD relaxed 112 starts, which were made by docking it at random sites. It then tried 64 changes to the lowest. Another learned potential relaxed 144 more starts. DFT relaxed 2 of the proposed structures.", "known_errors": ["Against 9 binding energies of H, O and small molecules on Ru, Rh and Ir, derived from measurements, the mean absolute error was 0.33 eV (29% of the mean size) in rev-vdW-DF2, 0.49 (43%) in r²SCAN+rVV10, 0.33 (29%) in optB88-vdW and 0.29 (25%) in RPBE. In rev-vdW-DF2, all of them were too strong. RPBE's error is mostly that of NH₃ and two alkanes, which it binds too weakly or not at all. In rev-vdW-DF2, 7 differences between them of over 0.2 eV (0.61 on average) were 25% off, and 100% had the right sign. So rev-vdW-DF2 missed our pass mark (0.2 eV and 25%, with differences under 50% off and 85% right in sign). Trends between faces are barely tested. No measured case had a halogen, a precursor or a large ligand, or was on Mo or a compound.", "A random 75 early fragments were searched again, about three times as hard and from another seed. In rev-vdW-DF2 that found a state over 0.1 eV lower (3% of a mean formation energy) in 6 of them, by at most 0.8 eV. The larger ones among them had had about 50 to 65 starts on PET-MAD, where later ones have 112."], "formation_energy_eV": {"reaction": "3 CH4(g) + NH3(g) → CH3N(CH2)CH2* + 4 H2(g)", "rev-vdW-DF2": 1.75, "r²SCAN+rVV10": 2.12, "optB88-vdW": 1.57, "RPBE": 3.2, "range": "1.63 eV, 75% of their mean size (0.55 eV without RPBE)", "signs": "agree"}, "in_rev-vdW-DF2": {"bonded": "C to 1 Al (×2); N to 1 Al", "bonds_to_the_slab_Å": {"C1–Al(s)": [2.05], "N4–Al(s)": [2.06], "C5–Al(s)": [2.05]}, "own_bonds_Å": {"C1–N4": 1.52, "N4–C5": 1.52, "N4–C8": 1.49}, "bader_charge_e": -1.51, "bader_charges_e": {"C1": -0.34, "N4": -1.11, "C5": -0.34, "C8": 0.28}, "work_function_eV": {"clean": 4.09, "with_it": 3.72}, "largest_move_of_a_slab_atom_Å": 0.4, "poses_and_their_eV_above_it_on_the_structures_mesh": [["C to 1 Al (×2); N to 1 Al", 0.0], ["C to 1 Al (×2); N to 1 Al", 0.62]], "structure_Å": "C1 0.00 0.00 1.97; H2 1.04 0.18 2.27; H3 -0.50 -0.54 2.79; N4 -0.65 1.37 1.87; C5 -2.17 1.28 1.97; H6 -2.40 0.58 2.79; H7 -2.52 2.28 2.28; C8 -0.16 2.21 3.00; H9 0.94 2.30 2.93; H10 -0.61 3.21 2.93; H11 -0.43 1.74 3.96; Al(s) 0.08 -1.12 0.25; Al(s) -0.13 2.26 0.09; Al(s) -3.19 0.81 0.25"}, "run_times": ["a search for a fragment's poses with the learned potential PET-MAD (126 atoms): 695 s on 16 vCPUs (AMD EPYC).", "relaxations with a learned potential, and not DFT (126 atoms): 26 s on one shared H100.", "rev-vdW-DF2 relaxation of a slab, 3 runs (115 to 126 atoms): 109 to 329 s each on 16 vCPUs (Intel Xeon).", "rev-vdW-DF2 single point on a slab, with a search for lower electronic states, 3 runs (115 to 126 atoms): 61 to 696 s each on 16 vCPUs (AMD EPYC, Intel Xeon).", "r²SCAN+rVV10 single point on a slab, with a search for lower electronic states, 2 runs (115 to 126 atoms): 171 to 408 s each on 16 vCPUs (AMD EPYC, Intel Xeon).", "optB88-vdW single point on a slab, with a search for lower electronic states, 2 runs (115 to 126 atoms): 60 to 266 s each on 16 vCPUs (AMD EPYC, Intel Xeon).", "RPBE single point on a slab, with a search for lower electronic states, 2 runs (115 to 126 atoms): 43 to 78 s each on 16 vCPUs (AMD EPYC, Intel Xeon).", "rev-vdW-DF2 force constants of an adsorbate by finite differences in the DFT code, 2 runs (126 atoms): 862 to 921 s each on 16 vCPUs (AMD EPYC)."]}